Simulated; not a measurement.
{"series": "The Σ13 (111) twist boundary in fcc crystals", "what_changes": "the crystal", "about": "These values are gathered from the members' own records, and the series may have further members that aren't given here. A pair of members is compared in the methods that have both. The methods disagree on it if two put it in opposite orders, each by more than any stated margin, and it's otherwise too close to tell if one is within that margin. Signs are counted likewise. A percentage is null where the mean size is within the margin. Agreement between methods doesn't show that they're right.", "quantities": [{"quantity": "the boundary's energy, in J/m²", "methods_and_checks": ["DFT at 0 K in the DFT code, on the lowest form that a search with potentials found, but for any that was set aside. r²SCAN relaxed it, and PBEsol and RPBE are single points, scaled to their own bulk volumes. The parted faces keep the boundary's repeat, with no larger reconstruction, and may keep part of the boundary. This sort missed its lab check, of clean boundaries in metals. The median of three of our higher-energy boundaries stood for a polycrystal. The energies were measured hot, and ours are at 0 K. Works of separation are unchecked."], "members": [{"member": "Al", "r²SCAN": 0.318, "PBEsol": 0.246, "RPBE": 0.22}, {"member": "Cu", "r²SCAN": 0.412, "PBEsol": 0.427, "RPBE": 0.337}, {"member": "Ir", "r²SCAN": 0.92, "PBEsol": 0.961, "RPBE": 0.828}, {"member": "Rh", "note": "With all its atoms free, the cleaved cell's thin grains or its second boundary changed, and r²SCAN's work of separation was 3.86 J/m². So the half of it around that boundary was held, which can leave the work a few per cent high.", "r²SCAN": 0.673, "PBEsol": 0.728, "RPBE": 0.6}], "agreement": {"margin": 0.02, "all methods": {"on_each_member's_sign": {"agree": 4, "disagree": 0}, "on_each_pair's_order": {"agree": 6, "disagree": 0}}, "PBEsol against r²SCAN": {"on_each_member's_sign": {"agree": 4, "disagree": 0}, "on_each_pair's_order": {"agree": 6, "disagree": 0}, "mean_difference": 0.00975, "mean_absolute_difference_as_percent_of_the_mean_size": 7.9, "mean_absolute_difference_in_changes_between_members_as_percent_of_their_mean_size": 19.7}, "RPBE against r²SCAN": {"on_each_member's_sign": {"agree": 4, "disagree": 0}, "on_each_pair's_order": {"agree": 6, "disagree": 0}, "mean_difference": -0.0845, "mean_absolute_difference_as_percent_of_the_mean_size": 14.6, "mean_absolute_difference_in_changes_between_members_as_percent_of_their_mean_size": 4.5}}}, {"quantity": "the work of separation, in J/m²", "methods_and_checks": ["DFT at 0 K in the DFT code, on the lowest form that a search with potentials found, but for any that was set aside. r²SCAN relaxed it, and PBEsol and RPBE are single points, scaled to their own bulk volumes. The parted faces keep the boundary's repeat, with no larger reconstruction, and may keep part of the boundary. This sort missed its lab check, of clean boundaries in metals. The median of three of our higher-energy boundaries stood for a polycrystal. The energies were measured hot, and ours are at 0 K. Works of separation are unchecked."], "members": [{"member": "Al", "r²SCAN": 1.52, "PBEsol": 1.68, "RPBE": 1.26}, {"member": "Cu", "r²SCAN": 2.73, "PBEsol": 2.87, "RPBE": 1.91}, {"member": "Ir", "r²SCAN": 4.16, "PBEsol": 4.44, "RPBE": 3.38}, {"member": "Rh", "note": "With all its atoms free, the cleaved cell's thin grains or its second boundary changed, and r²SCAN's work of separation was 3.86 J/m². So the half of it around that boundary was held, which can leave the work a few per cent high.", "r²SCAN": 3.86, "PBEsol": 4.18, "RPBE": 3.06}], "agreement": {"margin": 0.04, "all methods": {"on_each_member's_sign": {"agree": 4, "disagree": 0}, "on_each_pair's_order": {"agree": 6, "disagree": 0}}, "PBEsol against r²SCAN": {"on_each_member's_sign": {"agree": 4, "disagree": 0}, "on_each_pair's_order": {"agree": 6, "disagree": 0}, "mean_difference": 0.225, "mean_absolute_difference_as_percent_of_the_mean_size": 7.3, "mean_absolute_difference_in_changes_between_members_as_percent_of_their_mean_size": 7.3}, "RPBE against r²SCAN": {"on_each_member's_sign": {"agree": 4, "disagree": 0}, "on_each_pair's_order": {"agree": 6, "disagree": 0}, "mean_difference": -0.665, "mean_absolute_difference_as_percent_of_the_mean_size": 21.7, "mean_absolute_difference_in_changes_between_members_as_percent_of_their_mean_size": 18.8}}}, {"quantity": "the excess volume, in Å³/Å²", "methods_and_checks": ["DFT at 0 K in the DFT code, on the lowest form that a search with potentials found, but for any that was set aside. r²SCAN relaxed it, and PBEsol and RPBE are single points, scaled to their own bulk volumes. The parted faces keep the boundary's repeat, with no larger reconstruction, and may keep part of the boundary. This sort missed its lab check, of clean boundaries in metals. The median of three of our higher-energy boundaries stood for a polycrystal. The energies were measured hot, and ours are at 0 K. Works of separation are unchecked."], "members": [{"member": "Al", "r²SCAN": 0.18}, {"member": "Cu", "r²SCAN": 0.12}, {"member": "Ir", "r²SCAN": 0.13}, {"member": "Rh", "note": "With all its atoms free, the cleaved cell's thin grains or its second boundary changed, and r²SCAN's work of separation was 3.86 J/m². So the half of it around that boundary was held, which can leave the work a few per cent high.", "r²SCAN": 0.11}]}]}